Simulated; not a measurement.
{"formula": "Ag3SF", "space_group": "P2_1/c", "property": "band gap", "method": {"name": "HSE06, without phonons or spin–orbit coupling, but for the values that name the coupling", "program": "dft", "known_error": "In our tests on 80 compounds of Cu or Ag, HSE06 missed the measured gap by 0.35 eV on average, and was usually too narrow."}, "structure": {"cell": {"a": 6.659, "b": 6.384, "c": 9.204, "beta": 117.82}, "sites": [["Ag", "4e", 0.0272, 0.1049, 0.2517], ["Ag", "4e", 0.3019, 0.1903, 0.0632], ["Ag", "4e", 0.3685, 0.6224, 0.0403], ["S", "4e", 0.3024, 0.1127, 0.7952], ["F", "4e", 0.151, 0.6523, 0.5854]], "relaxed_in": "r²SCAN", "starting_structure": "a calculated one from the Alexandria database"}, "values": {"band_gap_eV": 0.93, "gap_type": "direct", "valence_top_at": "Γ", "conduction_bottom_at": "Γ", "least_direct_gap_eV": 0.93, "band_gap_with_spin_orbit_eV": 0.93}, "ground_state": {"method": "r²SCAN", "program": "dft", "energy_above_hull_meV_per_atom": 7, "band_gap_eV": 0.41, "magnetic_order": "none"}, "notes_on_the_results": {"notes": ["Spin–orbit coupling doesn't change the gap in r²SCAN on this structure, and so is taken not to change HSE06's."]}, "run_times": {"this_property": ["HSE06 single point, 2 runs (20 atoms, 48 k-points): 34 to 36 s each on 16 vCPUs (AMD EPYC).", "r²SCAN+SOC single point with band energies (20 atoms, 48 k-points, with a search for the band edges over many further k-points): 31 s on 16 vCPUs (AMD EPYC).", "Together these used 27 vCPU-minutes.", "Of these, the runs added for a study of the band edges with spin–orbit coupling (methods run: r²SCAN+SOC) used 8.3 vCPU-minutes.", "A calculation may also rest on runs that weren't added for it."]}}